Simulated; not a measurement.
{"step": "Ni(CH3CH(CH3)NC(CH2)NCH(CH3)CH3)* → Ni* + CH3CH(CH3)NC(CH2)NCH(CH3)CH3*", "face": "NiSi₂(111)", "about": "Part of a network of reactions for the thermal atomic layer deposition of NiSi2 on itself. The slab was cut from the crystal at rev-vdW-DF2's lattice (a = 5.437 Å), and is 10.9 Å thick, with its lowest 50% of atoms held and Si outermost. In rev-vdW-DF2 it had the lowest surface energy of 18 endings of 9 low-index faces that aren't polar, each in its smallest cell, at chemical potentials midway between those of the film's equilibria with its two neighbouring solids. In rev-vdW-DF2's tests of this slab with Cl, CO and an adatom, a finer k-mesh than the energies' moved an energy of adsorption by up to 0.02 eV (2.5%), a wider cell (where the site was the same) by 0.009 eV (1.1%), and more held layers by 0.01 eV (1.2%), where the percentages are of those energies' mean size.", "method": "Plane-wave PAW DFT in our DFT code. rev-vdW-DF2 made the structures and vibrations, from starts that learned potentials proposed, and r²SCAN+rVV10, optB88-vdW and RPBE are single points on those structures. optB88-vdW is close kin to rev-vdW-DF2, so their agreement shows little, and RPBE has no dispersion, so it binds large fragments too weakly. A star marks what is adsorbed. Each fragment is alone in its cell on a clean face, where a film that grows is crowded and rough. Energies are electronic, with no zero-point energy unless they say so. The slab is Ni48Si96, with its lowest 72 atoms held, in a cell of 1.54 nm² by 30 Å, with a dipole correction. Its k-mesh is 2×2 shifted for structures and 2×2 shifted for energies, which are extrapolated from a Gaussian smearing of 0.2 eV. Each energy had a search for lower electronic states. rev-vdW-DF2's also tested for a magnet, and the other methods have spin only where it found one. Wavenumbers are with the slab held still, so by the reduced mass the stretch of a bond to one of its atoms is too low, by up to about half where that atom is much the lighter. Reactants and products are each at their lowest found, and apart, from runs that aren't among those timed here. Atoms count as bonded within 1.22 times the sum of their covalent radii plus 0.1 Å, and hollows of different stacking aren't told apart.", "search": "The learned potential PET-MAD began 64 scans, and refined the lowest, which it also tried at 24 other places. Another learned potential climbed from 32 copies of the lowest tops. DFT tried 4 of the lowest paths, and a lower one may exist. Moves between sites and conformers are taken to be faster than the step. One calculator jumped between all these structures, which is the likely cause of any warning on its trajectory's energy.", "known_errors": ["Against 15 barriers of small molecules on Ru, Rh, Ir and NiAl, derived from measurements (three are those of functionals that match molecular beams, one of them RPBE), the mean absolute error was 0.41 eV (46% of the mean size) in rev-vdW-DF2, 0.50 (55%) in r²SCAN+rVV10, 0.35 (39%) in optB88-vdW and 0.16 (18%) in RPBE. On average rev-vdW-DF2 put the 7 from the gas 0.56 eV (77%) too low, the 5 splittings on the surface 0.29 eV (31%) too low and the 3 recombinations 0.28 eV (22%) too high. In rev-vdW-DF2, 29 differences between them of over 0.2 eV (0.87 on average) were 58% off, and 86% had the right sign. So rev-vdW-DF2 missed our pass mark (0.2 eV and 25%, with differences under 50% off and 85% right in sign). RPBE met it. Trends between faces are barely tested. No measured case had a halogen, a precursor or a large ligand, or was on Mo or a silicide.", "In all 26 whole reactions that were checked against tabulated enthalpies (of metal halides, carbonyls and RuO₄), all four methods put the way from the gaseous precursor to the film too far uphill, by a mean 1.6 to 1.9 eV a molecule (47% to 57% of the mean size). Their spread doesn't show this error, and how it's shared among the steps is unknown.", "A random 162 steps were searched again on PET-MAD alone, about three times as hard and from another seed. In rev-vdW-DF2 its top was over 0.1 eV lower (about 14% of a typical barrier) in 24, and that much higher in 11. Only 10 of the lower ones were converged saddles that lead to the products, and those were at most 0.5 eV lower.", "As a test of the program alone, VASP made r²SCAN+rVV10 single points on the same structures for 1099 steps of smaller fragments without spin. Its barriers differed from our DFT code's by a mean 0.004 eV (0.6% of their mean size), and by at most 0.03."], "outcome": "In DFT a rough band between a minimum of the reactants and one of the products showed no saddle above both, so the top is the highest minimum on it.", "top_above_the_reactants_eV": {"rev-vdW-DF2": 0.28, "r²SCAN+rVV10": 0.27, "optB88-vdW": 0.23, "RPBE": -0.07, "range": "0.35 eV, 165% of their mean size (0.05 eV without RPBE)"}, "reaction_energy_eV": {"rev-vdW-DF2": -0.23, "r²SCAN+rVV10": -0.38, "optB88-vdW": -0.19, "RPBE": -0.09, "range": "0.29 eV, 130% of their mean size (0.19 eV without RPBE)", "signs": "agree"}, "rates": {"about": "By transition-state theory, at kT/h over the highest in free energy of the top and the two sides, with no tunnelling, diffusion or count of equivalent paths. Where two fragments meet, a constant is per site, and is to be multiplied by both coverages. The adsorbate's atoms vibrate harmonically on a rigid slab, with imaginary modes and those under 50 cm⁻¹ raised to that, which understates the entropy of what is loosely bound.", "°C": [200, 300, 400], "forward": {"rev-vdW-DF2_zero_point_change_to_the_top_eV": -0.01, "rev-vdW-DF2_prefactor_over_the_top_at_300_°C_per_s": "6.6e+13", "log10_rate_constant_per_s": {"rev-vdW-DF2": [10.9, 11.5, 11.9], "r²SCAN+rVV10": [11.0, 11.6, 12.0], "optB88-vdW": [11.4, 11.9, 12.3], "RPBE": [13.0, 13.1, 13.1], "range": [2.1, 1.6, 1.2], "range_without_RPBE": [0.5, 0.4, 0.4]}}, "backward": {"rev-vdW-DF2_zero_point_change_to_the_top_eV": 0.01, "rev-vdW-DF2_prefactor_over_the_top_at_300_°C_per_s": "1.3e+14", "log10_rate_constant_per_s": {"rev-vdW-DF2": [8.5, 9.5, 10.3], "r²SCAN+rVV10": [7.0, 8.3, 9.2], "optB88-vdW": [9.5, 10.4, 11.0], "RPBE": [12.1, 12.4, 12.6], "range": [5.1, 4.1, 3.4], "range_without_RPBE": [2.5, 2.1, 1.8]}}}, "in_rev-vdW-DF2": {"apart": {"Ni(CH3CH(CH3)NC(CH2)NCH(CH3)CH3)*": "Ni to 3 Ni and 4 Si; C to 1 Si; N to 1 Si", "Ni*": "Ni to 3 Ni and 4 Si", "CH3CH(CH3)NC(CH2)NCH(CH3)CH3*": "C to 1 Si; C to 1 Ni; N to 1 Si (×2)"}, "along_the_path": {"before": {"eV_against_the_top_on_the_structures_mesh": -0.28, "parting_Ni1–N17_Å": 2.1, "bonded": "Ni to 3 Ni and 4 Si; C to 1 Si; N to 1 Si"}, "top": {"eV_against_the_top_on_the_structures_mesh": 0.0, "parting_Ni1–N17_Å": 3.47, "bonded": "Ni to 3 Ni and 4 Si; C to 1 Si; N to 1 Si"}, "after": {"eV_against_the_top_on_the_structures_mesh": 0.0, "parting_Ni1–N17_Å": 3.47, "bonded": "Ni to 3 Ni and 4 Si; C to 1 Si; N to 1 Si"}}, "at_the_top": {"bonds_to_the_slab_Å": {"Ni1–Si(s)": [2.17, 2.28, 2.29, 2.33], "Ni1–Ni(s)": [2.54, 2.56, 2.58], "C2–Si(s)": [1.95], "N6–Si(s)": [1.77]}, "own_bonds_Å": {"C2–C5": 1.51, "C5–N6": 1.44, "N6–C7": 1.49, "C7–C9": 1.53, "C7–C13": 1.53, "C5–N17": 1.28, "N17–C18": 1.46, "C18–C20": 1.53, "C18–C24": 1.53}, "bader_charge_e": -1.64, "bader_charges_e": {"Ni1": -0.31, "C2": -0.61, "C5": 0.99, "N6": -1.39, "C7": 0.34, "C9": 0.02, "C13": 0.02, "N17": -1.11, "C18": 0.36, "C20": 0.02, "C24": 0.03}, "work_function_eV": {"clean": 4.74, "with_it": 4.37}, "d_band_centre_of_the_bonded_atoms_when_clean_eV": -2.66, "largest_move_of_a_slab_atom_Å": 0.55, "wavenumbers_cm-1": "17 36 47 55 78 84 112 142 153 194 204 210 224 226 233 241 251 261 302 350 393 409 439 477 504 542 643 667 739 791 832 871 898 902 920 927 952 965 1045 1079 1102 1110 1115 1121 1127 1155 1173 1294 1308 1321 1337 1340 1342 1359 1360 1374 1423 1426 1429 1433 1439 1441 1452 1455 1600 2873 2892 2927 2931 2933 2935 2945 2993 2994 2997 3001 3007 3013 3016 3018 3028", "structure_Å": "Ni1 0.00 0.00 0.51; C2 -2.24 3.50 2.00; H3 -1.56 4.25 2.43; H4 -3.27 3.77 2.27; C5 -1.93 2.11 2.48; N6 -2.78 1.09 1.92; C7 -3.69 0.38 2.87; H8 -4.44 -0.10 2.22; C9 -2.98 -0.73 3.65; H10 -2.51 -1.45 2.97; H11 -3.72 -1.28 4.27; H12 -2.20 -0.32 4.30; C13 -4.42 1.36 3.78; H14 -3.72 1.88 4.45; H15 -4.97 2.11 3.19; H16 -5.14 0.81 4.40; N17 -1.03 1.76 3.32; C18 -0.23 2.71 4.08; H19 -0.66 3.73 4.06; C20 1.19 2.79 3.50; H21 1.83 3.40 4.15; H22 1.19 3.25 2.50; H23 1.62 1.78 3.42; C24 -0.20 2.24 5.54; H25 0.37 2.94 6.16; H26 -1.22 2.17 5.94; H27 0.26 1.25 5.60; Si(s) 0.02 -0.04 -1.66; Ni(s) -1.04 1.91 -0.83; Ni(s) -1.10 -1.95 -0.71; Ni(s) 2.25 -0.03 -0.75; Si(s) -2.31 0.33 0.40; Si(s) 1.14 1.92 0.02; Si(s) 1.12 -1.95 0.08; Si(s) -2.19 3.75 0.07"}}, "notes": ["Whatever has over nine atoms other than H is in a wider cell than the rest. Each energy is taken against its own cell's clean slab.", "Another path has a saddle in rev-vdW-DF2, at +0.81 eV from this top.", "In RPBE the top lies below the reactants or the products, so the barrier is only the rise to the higher of those."], "run_times": ["a search for a fragment's poses with the learned potential PET-MAD (171 atoms): 2,787 s on 16 vCPUs (Intel Xeon).", "a search for a step's saddles with the learned potential PET-MAD (171 atoms): 4,913 s on 16 vCPUs (AMD EPYC).", "rev-vdW-DF2 search for a saddle and its ends in our DFT code, with the learned potential PET-MAD choosing the steps, 2 runs (171 atoms): 1,704 to 7,355 s each on 16 vCPUs (AMD EPYC, Intel Xeon).", "rev-vdW-DF2 relaxation of a slab in our DFT code (144 atoms): 56 s on 16 vCPUs (AMD EPYC).", "rev-vdW-DF2 single point on a slab in our DFT code, with a search for lower electronic states, 3 runs (144 to 171 atoms): 43 to 821 s each on 16 vCPUs (AMD EPYC, Intel Xeon).", "r²SCAN+rVV10 single point on a slab in our DFT code, with a search for lower electronic states, 2 runs (144 to 171 atoms): 229 to 259 s each on 16 vCPUs (AMD EPYC).", "optB88-vdW single point on a slab in our DFT code, with a search for lower electronic states, 2 runs (144 to 171 atoms): 49 to 92 s each on 16 vCPUs (AMD EPYC).", "RPBE single point on a slab in our DFT code, with a search for lower electronic states, 2 runs (144 to 171 atoms): 35 to 63 s each on 16 vCPUs (AMD EPYC, Intel Xeon).", "searches for saddles and their ends with a learned potential, and not DFT (171 atoms): 38 s on one shared H100.", "rev-vdW-DF2 force constants of an adsorbate by finite differences in our DFT code, 5 runs (171 atoms): 1,103 to 3,172 s each on 16 vCPUs (AMD EPYC, Intel Xeon)."]}